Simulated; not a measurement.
{"formula": "Ca2Sb2S5", "space_group": "P2_1/c", "property": "point defect", "of": {"defect": "interstitial S"}, "method": {"name": "HSE06 supercell at one k-point, with the atoms held where r²SCAN+rVV10 left them after a search in PBEsol, and corrected for its size", "program": "VASP 6.6.1, with our DFT code for the band gap and the permittivities, and pydefect 0.10.1 for the correction"}, "notes": ["Charges from +2 to −2 were calculated, in a supercell of 72 atoms whose images lie 11.4 Å apart. There, at one mean-value k-point, away from Γ, VASP relaxed 16 defect structures with PBEsol, and then, with r²SCAN+rVV10, the best at each charge that the defect held. A relaxation stops, often at its first step in the second functional, once it is predicted to gain under 4 meV more in the first or 8 meV in the second, and that gain is counted. One that runs out of steps may have up to 50 meV left. The size correction (after Kumagai and Oba) uses a static permittivity of 12.1 to 19.0 by axis.", "Only its likeliest places were calculated, so a lower one may have been missed. Only the nearest neighbours are listed, so longer bonds may be left out.", "The remaining notes are on the crystal's structure and ground state.", "The gap in r²SCAN+rVV10 is typically 20 to 30% too narrow, by our tests."], "caution": "Some of these results are doubtful; see the notes after them.", "structure": {"cell": {"a": 15.04, "b": 5.689, "c": 11.33, "beta": 111.17}, "sites": [["Ca", "4e", 0.1059, 0.2211, 0.3068], ["Ca", "4e", 0.3342, 0.231, 0.1672], ["Sb", "4e", 0.124, 0.7421, 0.5721], ["Sb", "4e", 0.3846, 0.6596, 0.9467], ["S", "4e", 0.0976, 0.7225, 0.2754], ["S", "4e", 0.1209, 0.191, 0.0633], ["S", "4e", 0.2983, 0.7309, 0.1581], ["S", "4e", 0.3044, 0.2206, 0.4033], ["S", "4e", 0.4998, 0.0111, 0.6534]], "relaxed_in": "r²SCAN+rVV10", "starting_structure": "a measured one from the Crystallography Open Database"}, "values": {"host_band_gap_eV": 2.14, "stable_charges": null, "transition_levels": [{"charges": "+2/0", "above_valence_band_eV": null, "below_conduction_band_eV": null}, {"charges": "0/-2", "above_valence_band_eV": null, "below_conduction_band_eV": null}]}, "ground_state": {"method": "r²SCAN+rVV10", "program": "our DFT code", "energy_above_hull_meV_per_atom": 1, "magnetic_order": "none"}, "notes_on_the_results": {"notes": ["VASP then ran HSE06 on four of the defect's structures and on the perfect cell, with the atoms held. Those are the states that were stable in r²SCAN or might become so, and the hybrid hasn't tested any other charge. The valence-band top is the perfect cell's highest level, moved by r²SCAN's step from its k-point to the true top, and the gap of 2.1 eV is HSE06's by our DFT code. These values leave out spin–orbit coupling, which narrows the ground state's gap by 0.05 eV.", "As the Fermi level rises through the gap, the defect's charge seems to go from +2 to 0, then −2. (+2/0) isn't settled, and came out 0.48 eV above the valence-band top and 1.66 eV below the conduction-band bottom. It takes more than one electron at once (negative U), and there the charge +1 lies 0.25 eV higher. (0/−2) isn't settled: at a charge of −1, the search for a trapped hole found only one that has at most a quarter of its orbital on any one atom, and whose depth this method can't give. Such a carrier can still be a small polaron that one atom shares with its neighbours. By r²SCAN or r²SCAN+rVV10, with the self-interaction taken out, most that we examined had over two thirds of their orbital on seven atoms. Whatever that state's energy, the charges 0 and −2 cross 1.31 eV above the valence-band top and 0.83 eV below the conduction-band bottom. The charge of 0 may not be stable at all, since the state at a charge of −1 may lie lower.", "Counting from the valence-band top, the study from r²SCAN+rVV10's energies, in the same gap, has (+2/0) at 0.37 eV; (0/−2) unsettled at 1.16 eV.", "At a charge of −2, it has 2 Sb at 2.57 Å and 2 Ca at 2.93 to 3.03 Å. At a charge of 0, it has 1 S at 2.08 Å, and one Sb atom has moved 0.8 Å away from it. At a charge of +2, it has 2 S at 2.06 to 2.12 Å."], "on_the_method": {"known_error": "This sort of defect wasn't checked systematically, but donors' levels deeper than 0.1 eV were 0.3 eV from measured ones on average, and anion vacancies' 0.5 eV."}}, "run_times": {"this_property": ["Our DFT code, r²SCAN single point (36 atoms, 12 k-points): 28 s on 4 vCPUs (AMD EPYC).", "Our DFT code, r²SCAN single point (36 atoms, 48 k-points): 23 s on 16 vCPUs (AMD EPYC).", "Our DFT code, r²SCAN single point with band energies, 6 runs (36 atoms, 12 k-points): from 13 s (bands at 10 k-points) to 52 s (bands at 60 k-points) on 16 vCPUs (AMD EPYC), summing to 2.6 min.", "Our DFT code, HSE06 single point with band energies (36 atoms, 12 k-points, bands at 2 k-points): 3.6 min on 32 vCPUs (Intel Xeon).", "Our DFT code, r²SCAN single point with band energies (36 atoms, 30 k-points, bands at 4 k-points): 25 s on 16 vCPUs (Intel Xeon).", "Our DFT code, r²SCAN DFPT Γ-point phonons, permittivity and Born charges with their ground state (36 atoms, 18 k-points): 92 min on 16 vCPUs (Intel Xeon).", "pydefect, finite-size charge corrections, 27 runs: 2 to 4 s each on 4 vCPUs (AMD EPYC), summing to 67 s.", "Its runs, timed or not, include those on the perfect crystal, and the semilocal search for the defect's structures."]}}